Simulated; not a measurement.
{"series": "Guests making the same hops into vacancies of amorphous Ni₅₀Zr₅₀, in which only the guest changes", "guest": "Pd", "host": "amorphous Ni₅₀Zr₅₀", "what": "One Pd atom on a site of Ni or Zr, hopping into a vacancy of that site's element beside it. A real glass needn't diffuse by vacancies, which can close up, above all when it's warm.", "method": "Plane-wave PAW DFT in our DFT code, in neutral cells at the host's own lattice, with a Gaussian smearing of 0.1 eV and no vibrational terms. r²SCAN relaxed the atoms to about 0.025 eV/Å, and ran climbing-image elastic bands to 0.06, at the one k-point (¼, ¼, ¼) and without the program's default test that a top has only one unstable direction. Its energies are single points with a search for lower electronic states, on a shifted 2×2×2 mesh, with a smooth cutoff centred on 510 eV, and are extrapolated to no smearing. PBEsol and RPBE have the same structures, scaled to the host's volume in that functional, with no relaxation or search of their own, so a very low barrier can come out negative. They start from r²SCAN's state, or for a foreign guest from V to Ni afresh, with a moment on it.", "search": "The learned potential PET-MAD-S 1.6 tried 96 random vacancies, each with up to three of its nearest like atoms. 54 stayed open at both ends of a hop with a barrier, and each took its easiest such hop. r²SCAN ran 12 of them for the host's own atom, and these are among those that it confirmed. So they aren't a fair sample of all its sites, and probably favour that atom over a guest. A guest starts from that atom's band. The potential also relaxed three bowed paths for it, and r²SCAN ran the lowest that went another way, if that was about as low. Other neighbours' hops, and the vacancy's way back round the guest, weren't tried.", "definitions": "The substitution energy is that of exchanging a host atom for the guest, with both elements as reservoirs. It and the binding count from any lower state to which the host relaxed once its atom was put back (host_settled_by_eV). A vacancy's formation energy is against its own element too. The binding is positive where the guest makes the vacancy cheaper to form. The barrier is the path's top over its start. The activation over the host's own atom is the guest's barrier, less that atom's on the same hop and less the binding. An element's reference is its crystal, relaxed in each functional: face-centred cubic Pd (μB an atom: 0.4 in r²SCAN, 0.2 in PBEsol, 0.4 in RPBE, though the real metal is no magnet); face-centred cubic Ni (μB an atom: 0.7 in r²SCAN, 0.6 in PBEsol, 0.7 in RPBE); hexagonal close-packed Zr. A rate is (kT/h) exp(−barrier/kT), with that prefactor assumed, for a guest that is already at the start. It ignores the hop back, and so is no rate of diffusion. Neighbours lie within 0.45 Å of the sum of the two covalent radii. Charges and volumes are Bader's, and are null where the program warned of unstable basins at or beside the guest, and for Be, whose charges proved erratic. Moments are Hirshfeld's, and in a host that is otherwise no magnet a small one on the cell alone may be an artefact. atoms_near lists those within 3.6 Å of the guest, by their x, y and z from it in Å. band is at the one k-point, and gives each image's distance of the guest from its start in Å, and its energy in eV. Of the other bands, an unfinished one was usually stopped as too high, so its top is no saddle, and one to no well ends under 0.05 eV below its top. band's_warnings are the program's own codes. estimated_change_at_a_relaxed_volume_eV comes from the pressures and the bulk modulus, and isn't included in any value.", "lab_check": "This missed its check. In 14 cases in glasses of metals alone, changes between guests in the main method's mean activation over the host's own atom were set against those in measured activation energies of diffusion (Hahn et al., 1987; Dörner and Mehrer, 1991; Sharma et al., 1994; Faupel et al., 2003). They were off by a mean of 0.28 eV, or 99% of their measured size, and 3 of the 6 over 0.3 eV had the right sign. No barrier, binding, substitution energy or vacancy's energy was checked by itself.", "known_errors": "Sites differ, and one guest's barriers in one host scatter by a median 60% of their mean. A missed path leaves a barrier too high. Twice as many bowed paths from another seed moved 48 barriers by a mean of 0.000 eV (0.0% of their mean size). Going from the one k-point to the mesh moved 1309 barriers of voids and vacancies by a mean of 0.05 eV (5% of their mean size), and a 3×3×3 mesh then moved 16 voids' barriers by a mean of 0.02 eV (1% of their mean size). VASP's r²SCAN, on the same structures, differed from 23 barriers by a mean of 0.005 eV (0.5% of their mean size). The test of a top's order left 13 voids' barriers unchanged, 12 of them in metallic glasses. Three more, in trial cells of nitrides, gave no comparison, as the repeat found a lower start. No larger cell was tried.", "the_host": {"cells": "3 periodic cells with no surface, chosen from four or five for a low energy and no strong Bragg peak, though so small a cell can be partly ordered or demixed. Learned potentials quenched them from the melt (NEP89, under 1 GPa, at about 1, 20 and 30 K/ps). The learned PET-MAD-S 1.6 annealed each briefly and kept whichever of 380 or more local disturbances, swaps of unlike atoms among them, lowered it, and r²SCAN relaxed it to about zero stress. Such a glass can still settle further, and a deposited film can be more porous, less pure or crystalline.", "atoms_in_a_cell": {"Ni": 50, "Zr": 50}, "in_r²SCAN_without_spin": {"density_g_cm3": 7.52, "one_cell's_rough_bulk_modulus_GPa": 140, "states_at_the_Fermi_level_per_eV_and_atom": 0.84, "mean_Bader_charges_e": {"Ni": -1.28, "Zr": 1.28}}}, "over_the_hops": {"on_Ni_sites": {"substitution_energy_eV": {"count": 2, "mean": {"r²SCAN": -0.39, "PBEsol": -0.35, "RPBE": -0.32}, "r²SCAN's_range": [-0.4, -0.39], "r²SCAN's_standard_error": 0.0, "methods'_agreement_beyond_0.05_eV": {"on_each_member's_sign": {"agree": 2, "disagree": 0}, "on_each_pair's_order": {"agree": 0, "disagree": 0, "too_close_to_tell": 1}}}, "binding_to_the_vacancy_eV": {"count": 1, "mean": {"r²SCAN": -0.13, "PBEsol": -0.2, "RPBE": -0.17}, "methods'_agreement_beyond_0.05_eV": {"on_each_member's_sign": {"agree": 1, "disagree": 0}}}, "barrier_eV": {"count": 1, "mean": {"r²SCAN": 0.42, "PBEsol": 0.4, "RPBE": 0.39}, "methods'_agreement_beyond_0.05_eV": {"on_each_member's_sign": {"agree": 1, "disagree": 0}}}, "activation_over_the_host's_own_atom_eV": {"count": 1, "mean": {"r²SCAN": -0.05, "PBEsol": 0.01, "RPBE": -0.02}, "methods'_agreement_beyond_0.05_eV": {"on_each_member's_sign": {"agree": 0, "disagree": 0, "too_close_to_tell": 1}}}}, "on_Zr_sites": {"substitution_energy_eV": {"count": 2, "mean": {"r²SCAN": -0.53, "PBEsol": -0.57, "RPBE": -0.54}, "r²SCAN's_range": [-0.76, -0.3], "r²SCAN's_standard_error": 0.23, "methods'_agreement_beyond_0.05_eV": {"on_each_member's_sign": {"agree": 2, "disagree": 0}, "on_each_pair's_order": {"agree": 1, "disagree": 0}}}, "binding_to_the_vacancy_eV": {"count": 1, "mean": {"r²SCAN": -0.28, "PBEsol": -0.27, "RPBE": -0.21}, "methods'_agreement_beyond_0.05_eV": {"on_each_member's_sign": {"agree": 1, "disagree": 0}}}, "barrier_eV": {"count": 1, "mean": {"r²SCAN": 0.45, "PBEsol": 0.53, "RPBE": 0.52}, "methods'_agreement_beyond_0.05_eV": {"on_each_member's_sign": {"agree": 1, "disagree": 0}}}, "activation_over_the_host's_own_atom_eV": {"count": 1, "mean": {"r²SCAN": 0.58, "PBEsol": 0.6, "RPBE": 0.57}, "methods'_agreement_beyond_0.05_eV": {"on_each_member's_sign": {"agree": 1, "disagree": 0}}}}}, "hops": [{"hop": 1, "cell": 1, "between_sites_of": "Ni", "no_barrier": "The guest hardly rests at its start, as its path rises by under 0.05 eV, on the band or in the single points.", "no_binding": "The pair falls from its start with hardly any barrier, so that is no resting place.", "substitution_energy_eV": {"r²SCAN": -0.4, "PBEsol": -0.33, "RPBE": -0.3}, "barrier_of_the_host's_own_atom_eV": {"r²SCAN": 0.18, "PBEsol": 0.24, "RPBE": 0.22}, "vacancy's_formation_energy_with_no_guest_eV": {"r²SCAN": 1.71, "PBEsol": 1.78, "RPBE": 1.68}, "in_r²SCAN": {"with_no_vacancy": {"distance_from_the_site_Å": 0.1, "neighbours": {"Ni": {"count": 2, "shortest_Å": 2.57, "mean_Å": 2.62}, "Zr": {"count": 8, "shortest_Å": 2.61, "mean_Å": 2.93}}, "charge_e": -1.61, "volume_Å³": 23.0, "moment_μB": 0.0}, "at_the_start": {"neighbours": {"Ni": {"count": 1, "shortest_Å": 2.7, "mean_Å": 2.7}, "Zr": {"count": 7, "shortest_Å": 2.66, "mean_Å": 2.88}}, "charge_e": -1.71, "volume_Å³": 26.4, "moment_μB": 0.0, "atoms_near": "Zr -1.62 -1.54 -1.45; Ni -1.44 -1.92 1.24; Zr 1.17 2.47 0.25; Zr -1.01 0.22 2.60; Zr 2.69 -0.37 0.83; Zr 1.09 -2.64 -0.45; Zr -0.53 1.44 -2.47; Zr 2.25 -0.20 -2.43; Ni 1.18 1.80 2.78"}}}, {"hop": 2, "cell": 1, "between_sites_of": "Zr", "no_barrier": "A run didn't converge.", "no_binding": "A run for it didn't converge.", "substitution_energy_eV": {"r²SCAN": -0.3, "PBEsol": -0.36, "RPBE": -0.33}, "barrier_of_the_host's_own_atom_eV": {"r²SCAN": 0.15, "PBEsol": 0.15, "RPBE": 0.18}, "vacancy's_formation_energy_with_no_guest_eV": {"r²SCAN": 2.95, "PBEsol": 3.17, "RPBE": 2.8}, "in_r²SCAN": {"with_no_vacancy": {"distance_from_the_site_Å": 0.1, "neighbours": {"Ni": {"count": 5, "shortest_Å": 2.57, "mean_Å": 2.72}, "Zr": {"count": 8, "shortest_Å": 2.96, "mean_Å": 3.14}}, "charge_e": -0.92, "volume_Å³": 20.8, "moment_μB": 0.0}}}, {"hop": 3, "cell": 2, "between_sites_of": "Zr", "barrier_eV": {"r²SCAN": 0.45, "PBEsol": 0.53, "RPBE": 0.52}, "end_over_start_eV": {"r²SCAN": 0.0, "PBEsol": 0.11, "RPBE": 0.14}, "substitution_energy_eV": {"r²SCAN": -0.76, "PBEsol": -0.77, "RPBE": -0.74}, "binding_to_the_vacancy_eV": {"r²SCAN": -0.28, "PBEsol": -0.27, "RPBE": -0.21}, "activation_over_the_host's_own_atom_eV": {"r²SCAN": 0.58, "PBEsol": 0.6, "RPBE": 0.57}, "barrier_of_the_host's_own_atom_eV": {"r²SCAN": 0.14, "PBEsol": 0.2, "RPBE": 0.16}, "vacancy's_formation_energy_with_no_guest_eV": {"r²SCAN": 1.67, "PBEsol": 1.68, "RPBE": 1.5}, "log10_of_the_hop's_rate_per_s": {"100 °C": {"r²SCAN": 6.8, "PBEsol": 5.7, "RPBE": 5.9, "spread": 1.1}, "400 °C": {"r²SCAN": 9.8, "PBEsol": 9.2, "RPBE": 9.3, "spread": 0.6}}, "in_r²SCAN": {"with_no_vacancy": {"distance_from_the_site_Å": 0.2, "neighbours": {"Ni": {"count": 6, "shortest_Å": 2.64, "mean_Å": 2.76}, "Zr": {"count": 6, "shortest_Å": 2.73, "mean_Å": 2.93}}, "charge_e": -1.06, "volume_Å³": 19.9, "moment_μB": 0.0}, "at_the_start": {"neighbours": {"Ni": {"count": 6, "shortest_Å": 2.57, "mean_Å": 2.78}, "Zr": {"count": 5, "shortest_Å": 2.7, "mean_Å": 2.88}}, "charge_e": -1.03, "volume_Å³": 20.6, "moment_μB": 0.0, "atoms_near": "Ni 0.81 -1.76 1.69; Ni 0.66 2.06 -1.52; Zr 0.75 2.28 1.25; Ni 2.55 0.66 -0.67; Zr -1.66 -0.15 -2.22; Zr 1.01 -2.27 -1.31; Ni -1.48 -2.41 -0.42; Ni 2.16 0.35 1.94; Zr -2.72 -0.60 0.97; Ni 1.07 -0.08 -2.77; Zr -2.12 2.35 -0.16; Ni -1.68 1.45 2.29"}, "at_the_top": {"neighbours": {"Ni": {"count": 4, "shortest_Å": 2.38, "mean_Å": 2.66}, "Zr": {"count": 5, "shortest_Å": 2.65, "mean_Å": 3.04}}, "charge_e": -0.91, "volume_Å³": 21.5, "moment_μB": 0.0, "atoms_near": "Ni 1.49 -1.86 -0.04; Ni -1.54 1.83 0.84; Zr -2.57 -0.31 -0.57; Zr 1.07 2.40 -0.48; Ni 2.68 0.55 0.24; Ni -1.05 -2.05 -1.89; Zr 0.08 1.56 2.79; Zr -0.68 0.35 -3.13; Ni 0.20 -2.31 2.25; Ni -2.36 0.09 2.49; Zr 2.27 -0.82 2.50; Ni 2.68 0.49 -2.32"}, "moving_most_across_the_top": "the guest", "at_the_end": {"neighbours": {"Ni": {"count": 4, "shortest_Å": 2.49, "mean_Å": 2.53}, "Zr": {"count": 7, "shortest_Å": 2.72, "mean_Å": 3.11}}, "charge_e": -1.04, "volume_Å³": 21.0, "moment_μB": 0.0}, "jump_Å": 3.07, "neighbours_left_behind": 8, "other_atoms_that_moved_over_1_Å": [], "band": [[0.0, 0.0], [0.3, 0.06], [0.7, 0.22], [1.1, 0.35], [1.7, 0.48], [2.3, 0.28], [2.8, 0.11], [3.1, 0.05]], "other_bands'_tops_eV": ["0.48"], "moved_with_spin": false, "rise_in_the_cell's_pressure_from_start_to_top_GPa": 0.22, "estimated_change_at_a_relaxed_volume_eV": {"barrier": 0.03}}}, {"hop": 4, "cell": 3, "between_sites_of": "Ni", "barrier_eV": {"r²SCAN": 0.42, "PBEsol": 0.4, "RPBE": 0.39}, "end_over_start_eV": {"r²SCAN": -0.03, "PBEsol": -0.01, "RPBE": -0.03}, "substitution_energy_eV": {"r²SCAN": -0.39, "PBEsol": -0.36, "RPBE": -0.33}, "binding_to_the_vacancy_eV": {"r²SCAN": -0.13, "PBEsol": -0.2, "RPBE": -0.17}, "activation_over_the_host's_own_atom_eV": {"r²SCAN": -0.05, "PBEsol": 0.01, "RPBE": -0.02}, "barrier_of_the_host's_own_atom_eV": {"r²SCAN": 0.6, "PBEsol": 0.59, "RPBE": 0.57}, "vacancy's_formation_energy_with_no_guest_eV": {"r²SCAN": 1.24, "PBEsol": 1.26, "RPBE": 1.25}, "log10_of_the_hop's_rate_per_s": {"100 °C": {"r²SCAN": 7.2, "PBEsol": 7.5, "RPBE": 7.7, "spread": 0.5}, "400 °C": {"r²SCAN": 10.0, "PBEsol": 10.2, "RPBE": 10.2, "spread": 0.2}}, "host_settled_by_eV": {"r²SCAN": 0.12}, "in_r²SCAN": {"with_no_vacancy": {"distance_from_the_site_Å": 0.2, "neighbours": {"Ni": {"count": 2, "shortest_Å": 2.86, "mean_Å": 2.86}, "Zr": {"count": 8, "shortest_Å": 2.67, "mean_Å": 2.84}}, "charge_e": -1.81, "volume_Å³": 23.8, "moment_μB": 0.0}, "at_the_start": {"neighbours": {"Ni": {"count": 1, "shortest_Å": 2.84, "mean_Å": 2.84}, "Zr": {"count": 8, "shortest_Å": 2.67, "mean_Å": 2.87}}, "charge_e": -1.97, "volume_Å³": 26.1, "moment_μB": 0.0, "atoms_near": "Zr 1.84 1.22 -1.50; Zr -1.92 1.24 1.40; Zr 0.58 -2.38 -1.13; Zr 1.88 0.94 1.77; Zr -1.07 -2.00 1.60; Ni 0.10 2.70 0.85; Zr -2.59 -0.88 -0.96; Zr -1.11 2.31 -1.74; Zr -0.21 -0.25 -3.35"}, "at_the_top": {"neighbours": {"Zr": {"count": 8, "shortest_Å": 2.61, "mean_Å": 2.91}}, "charge_e": -1.87, "volume_Å³": 26.4, "moment_μB": 0.0, "atoms_near": "Zr 0.74 2.32 0.94; Zr -0.79 -1.18 -2.21; Zr 0.45 -0.96 2.46; Zr -2.42 -0.97 0.65; Zr 2.45 -0.28 -1.43; Zr 0.40 2.09 -2.20; Ni 2.78 0.53 1.82; Zr -0.49 -3.31 0.37; Zr -2.68 2.14 0.19"}, "moving_most_across_the_top": "the guest", "at_the_end": {"neighbours": {"Ni": {"count": 1, "shortest_Å": 2.94, "mean_Å": 2.94}, "Zr": {"count": 8, "shortest_Å": 2.69, "mean_Å": 2.92}}, "charge_e": -1.71, "volume_Å³": 24.5, "moment_μB": 0.0}, "jump_Å": 2.99, "neighbours_left_behind": 5, "other_atoms_that_moved_over_1_Å": [], "band": [[0.0, 0.0], [0.3, 0.05], [0.6, 0.17], [1.1, 0.31], [1.6, 0.41], [1.9, 0.46], [2.3, 0.4], [2.6, 0.24], [2.8, 0.11], [3.0, 0.08]], "moved_with_spin": false, "rise_in_the_cell's_pressure_from_start_to_top_GPa": 0.04, "estimated_change_at_a_relaxed_volume_eV": {"barrier": 0.0}}}], "run_times": ["r²SCAN relaxations and elastic bands in our DFT code, for a hop into a vacancy, 3 runs (99 atoms): 35 to 52 s each on one H200.", "searches for lower electronic states, and single points in r²SCAN, PBEsol and RPBE, in our DFT code, 7 runs (99 to 100 atoms): 38 to 144 s each on one H200.", "a search for paths on the learned potential PET-MAD-S 1.6, 4 runs (99 atoms): 143 to 674 s each on 4 vCPUs (AMD EPYC, Intel Xeon).", "r²SCAN relaxations and elastic bands in our DFT code, for a hop into a vacancy, 4 runs (99 atoms): 28 to 51 s each on one H100.", "searches for lower electronic states, and single points in r²SCAN, PBEsol and RPBE, in our DFT code, 8 runs (99 to 100 atoms): 47 to 162 s each on one H100.", "r²SCAN relaxations in our DFT code, of a guest on the host's site, 4 runs (100 atoms): 205 to 251 s each on 8 vCPUs (AMD EPYC 9755).", "r²SCAN relaxation of an element's crystal in our DFT code, 3 runs (1 to 2 atoms): 7 to 12 s each on 8 vCPUs (AMD EPYC).", "PBEsol relaxation of an element's crystal in our DFT code, 3 runs (1 to 2 atoms): 7 to 9 s each on 8 vCPUs (AMD EPYC).", "RPBE relaxation of an element's crystal in our DFT code, 3 runs (1 to 2 atoms): 8 to 9 s each on 8 vCPUs (AMD EPYC)."]}